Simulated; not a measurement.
{"formula": "CaY2Ni4Ga2", "space_group": "C2/m", "property": "optical response and colour of a metal", "method": {"name": "r²SCAN", "program": "dft", "known_error": "In our tests on 21 metals, its reflectance near 633 nm missed the measured one by 4 percentage points in the median, but by 19 to 28 in copper, TiN and AuAl₂, and in an earlier test by 38 in VN."}, "notes": ["The spectrum is that of independent particles, without local fields or spin–orbit coupling. The free electrons' damping isn't calculated, but taken as 0.1 eV. The transitions between bands are smeared by 0.1 eV, and their lifetimes, which would smooth peaks and dips, are left out.", "A reflectance is a flat surface's at normal incidence, and the colour is that of its mirror reflection in daylight. They and ε are means over polarisations. The film is free-standing and has that mean ε, and the sunlight is AM1.5G. The sphere is far smaller than the wavelength, and a value for a range is a mean over photon energy.", "The lowest plasmon is taken as the first energy at which ε₁ rises through zero with an ε₂ under 2, or under 5 if that zero is sharp. The strongest peak of energy loss can lie far higher. Over 8 eV ε₁ often grazes zero, so the plasmon can be many eV wide, and another zero could have counted. Its energy hasn't been tested against measurement."], "structure": {"cell": {"a": 10.045, "b": 4.072, "c": 7.997, "beta": 99}, "sites": [["Ca", "2a", 0, 0, 0], ["Y", "4i", 0.3783, 0, 0.6207], ["Ni", "4i", 0.0886, 0, 0.6287], ["Ni", "4i", 0.2582, 0, 0.9133], ["Ga", "4i", 0.3183, 0, 0.2214]], "relaxed_in": "r²SCAN", "starting_structure": "a calculated one from the Open Quantum Materials Database"}, "values": {"unscreened_plasma_energy_of_free_electrons_eV": 3.4, "least_unscreened_plasma_energy_over_polarisations_eV": 2.39, "polarisation_of_plasmon_and_onset": "in the direction in which the crystal conducts best", "lowest_plasmon_eV": 13.4, "interband_onset_eV": null, "reflectance_percent": {"450 nm": 53, "550 nm": 50, "633 nm": 54, "650 nm": 55}, "permittivity_at_633_nm": {"ε1": -3.2, "ε2": 15}, "interband_ε2": {"0.5 eV": 89, "0.75 eV": 50, "1 eV": 33, "1.25 eV": 25, "1.5 eV": 18, "2 eV": 14, "3 eV": 10, "5 eV": 6.0}, "plasmonic_quality_−ε1/ε2_at_633_nm": 0.22, "colour_CIELAB": {"L*": 77, "a*": 3, "b*": -1, "C*": 3}, "sunlight_absorbed_by_an_opaque_piece_percent": 40, "daylight_through_a_10_nm_film_percent": 31, "width_of_hyperbolic_range_eV": 0.0, "absorption_of_a_small_sphere_in_water_um2_per_um3": {"400 to 700 nm": 20, "700 to 1350 nm": 5.8}, "mean_interband_ε2_from_800_to_2500_nm": 38}, "ground_state": {"method": "r²SCAN", "program": "dft", "energy_above_hull_meV_per_atom": 14, "magnetic_order": "none"}, "notes_on_the_results": {"notes": ["The free electrons' plasma energy is 3.40 eV (4.5 along b, 2.9 nearly perpendicular to the ab plane and 2.4 at 7° from a). The plasmon is given for light polarised in the direction in which the crystal conducts best. With the transitions between bands, the lowest plasmon lies at 13.40 eV, where that polarisation's ε₁ rises through zero and ε₂, with the free electrons' part, is 0.73.", "For light polarised in the direction in which the crystal conducts best, the ε₂ of the transitions between bands is already over 1 at 0.3 eV, the lowest energy that is looked at, so no onset is given. A clear window, in which it stays under 1 just above the plasmon, is looked for only where the plasmon lies under 5 eV.", "At 633 nm, by axis, ε is −6.2 + 12i along b, −3.5 + 17i at 33° from c and 0.19 + 15i at 24° from a. Depending on the polarisation, the reflectance runs from 49 to 58%, a contrast of 10 points by the unrounded values.", "The absorption of a small sphere of it in water has no strong, clear peak between 0.5 and 5 eV, but rises to 71 μm² per μm³ by 5 eV. The sphere's plasmon needs ε₁ near −3.5 and a small ε₂.", "From 1.62 eV to 2.78 eV, ε₁ is negative for one polarisation and positive for another, and that is the widest of several such stretches. But to count as hyperbolic it has to be larger in size than ε₂ in both, and no such range is 0.05 eV wide. Within that stretch it comes nearest at 2.40 eV, where ε is −3.3 + 12i along b and 2.7 + 13i at 31° from a."]}, "run_times": {"this_property": ["r²SCAN single point with independent-particle optics (9 atoms, 432 k-points, 216-point k-mesh for the optics, 149 bands, k·p interpolation between the k-points): 46 s on 16 vCPUs (AMD EPYC)."]}}